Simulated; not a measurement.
{"formula": "Ni11Ge2Se4", "space_group": "P4mm", "property": "electric field gradients and quadrupole couplings", "method": {"name": "r²SCAN+rVV10", "program": "our DFT code", "known_error": "In our tests on 74 crystals, none a known magnet or with a U, 83 quadrupole couplings lay typically 10% from the measured ones, but small ones can be far off, and in four salts with nearly degenerate d orbitals Fe's Mössbauer splittings were mostly 1.6 to 3 times too large."}, "notes": ["The gradients are for atoms at rest. Vzz is the tensor's principal value of largest size. A coupling is the size of eQVzz/h, for the isotope's tabulated quadrupole moment Q (Stone, IAEA, INDC(NDS)-0833, 2021). A site's number counts its element's sites in the structure's order.", "The gradients are those of the magnetic state, whose order, uneven filling of the orbitals or slight distortion can give a site a gradient or an asymmetry that the structure's symmetry forbids. Where it makes a site's atoms differ, the largest is given. An NQR line leaves out the hyperfine field of that order, which would split it."], "caution": "Some of these results are doubtful; see the notes after them.", "structure": {"cell": {"a": 3.572, "c": 18.1}, "sites": [["Ni", "1a", 0, 0, 0], ["Ni", "1a", 0, 0, 0.302], ["Ni", "1b", 0.5, 0.5, 0.5043], ["Ni", "2c", 0.5, 0, 0.0956], ["Ni", "2c", 0.5, 0, 0.4084], ["Ni", "2c", 0.5, 0, 0.5996], ["Ni", "2c", 0.5, 0, 0.9046], ["Ge", "1a", 0, 0, 0.503], ["Ge", "1b", 0.5, 0.5, 1], ["Se", "1a", 0, 0, 0.1765], ["Se", "1a", 0, 0, 0.8231], ["Se", "1b", 0.5, 0.5, 0.3191], ["Se", "1b", 0.5, 0.5, 0.681]], "relaxed_in": "r²SCAN+rVV10", "starting_structure": "a calculated one from the Materials Project"}, "values": {"sites": {"Ni1": {"Vzz_1e21_V_per_m2": -2.81, "asymmetry": 0.0, "isotope": "61Ni", "quadrupole_coupling_size_MHz": 11.0, "highest_NQR_line_MHz": 5.5}, "Ni2": {"Vzz_1e21_V_per_m2": -4.46, "asymmetry": 0.0, "isotope": "61Ni", "quadrupole_coupling_size_MHz": 17.5, "highest_NQR_line_MHz": 8.74}, "Ni3": {"Vzz_1e21_V_per_m2": -3.74, "asymmetry": 0.0, "isotope": "61Ni", "quadrupole_coupling_size_MHz": 14.7, "highest_NQR_line_MHz": 7.33}, "Ni4": {"Vzz_1e21_V_per_m2": 1.76, "asymmetry": 0.8, "isotope": "61Ni", "quadrupole_coupling_size_MHz": 6.88, "highest_NQR_line_MHz": 3.79}, "Ni5": {"Vzz_1e21_V_per_m2": 2.73, "asymmetry": 0.81, "isotope": "61Ni", "quadrupole_coupling_size_MHz": 10.7, "highest_NQR_line_MHz": 5.89}, "Ni6": {"Vzz_1e21_V_per_m2": 2.01, "asymmetry": 0.59, "isotope": "61Ni", "quadrupole_coupling_size_MHz": 7.89, "highest_NQR_line_MHz": 4.17}, "Ni7": {"Vzz_1e21_V_per_m2": 1.47, "asymmetry": 0.05, "isotope": "61Ni", "quadrupole_coupling_size_MHz": 5.77, "highest_NQR_line_MHz": 2.89}, "Ge1": {"Vzz_1e21_V_per_m2": -1.81, "asymmetry": 0.0, "Vzz_axis": "along c", "isotope": "73Ge", "quadrupole_coupling_size_MHz": 8.58, "highest_NQR_line_MHz": 1.43}, "Ge2": {"Vzz_1e21_V_per_m2": -1.4, "asymmetry": 0.0, "Vzz_axis": "along c", "isotope": "73Ge", "quadrupole_coupling_size_MHz": 6.64, "highest_NQR_line_MHz": 1.11}, "Se1": {"Vzz_1e21_V_per_m2": 1.75, "asymmetry": 0.0}, "Se2": {"Vzz_1e21_V_per_m2": -2.83, "asymmetry": 0.0}, "Se3": {"Vzz_1e21_V_per_m2": -4.18, "asymmetry": 0.0}, "Se4": {"Vzz_1e21_V_per_m2": -4.64, "asymmetry": 0.0}}}, "ground_state": {"method": "r²SCAN+rVV10", "program": "our DFT code", "energy_above_hull_meV_per_atom": 24, "magnetic_order": "ferrimagnetic", "kind_of_order_is_decided_in_this_method": false}, "notes_on_the_results": {"notes": ["By Löwdin's projections, Ge1's p orbital along the axis of Vzz holds 1.12 electrons, and the two across it 1.05 each on average; Ge2's p orbital along the axis of Vzz holds 1.12 electrons, and the two across it 1.06 each on average. These counts move charge from anions to cations, so they compare only between sites with like neighbours, and to about 0.03 electron. In our tests an imbalance of under 0.2 electron followed the gradient poorly.", "The gradient at Ni1, Ni2, Ni3, Ni4, Ni5, Ni6 and Ni7 is less sure than the known error says. In our repeats of gradients over 0.3 × 10²¹ V/m² that passed our other checks, our DFT code's and VASP's sizes differed by over a quarter at 17 of 48 sites of Ni and 12 of 44 of Ir, against 4% of all others.", "At Ni1, Ni2, Ni3, Ni4, Ni5, Ni6, Ni7, Se1, Se2, Se3 and Se4, a coarser mesh of k-points may change the gradient by up to a quarter, or by 0.04 × 10²¹ V/m² where it is small.", "Where the asymmetry is near 1, Vzz's sign and axis say little.", "The remaining notes are on the crystal's structure and ground state.", "The magnetic order is undecided, since the lowest states are too close to rank with confidence. DFT often gives a metal weak moments that the real one lacks, so this one's may not be real."]}, "run_times": {"this_property": ["Our DFT code, r²SCAN+rVV10 single point with electric field gradients, 2 runs (17 atoms, spin-polarised): 5.2 min (392 k-points) and 6.7 min (800 k-points) on 16 vCPUs (Intel Xeon).", "Our DFT code, r²SCAN+rVV10 single point (17 atoms, 392 k-points, spin-polarised): 4.0 min on 16 vCPUs (Intel Xeon).", "Together these used 4.2 vCPU-hours."]}}